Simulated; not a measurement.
{"formula": "FeNiPt2", "space_group": "P4/mmm", "property": "electric field gradients and quadrupole couplings", "method": {"name": "r²SCAN", "program": "our DFT code", "known_error": "In our tests on 74 crystals, none a known magnet or with a U, 83 quadrupole couplings lay typically 10% from the measured ones, but small ones can be far off, and in four salts with nearly degenerate d orbitals Fe's Mössbauer splittings were mostly 1.6 to 3 times too large."}, "notes": ["The gradients are for atoms at rest. Vzz is the tensor's principal value of largest size. A coupling is the size of eQVzz/h, for the isotope's tabulated quadrupole moment Q (Stone, IAEA, INDC(NDS)-0833, 2021).", "Spin–orbit coupling is left out, which can move the gradients at and beside Pt. In our tests it moved some heavy elements' by next to nothing, and Bi's in Bi₂Se₃ by over half.", "The gradient at Ni is less sure than the known error says. In our repeats of gradients over 0.3 × 10²¹ V/m² that passed our other checks, our DFT code's and VASP's sizes differed by over a quarter at 17 of 48 sites of Ni and 12 of 44 of Ir, against 4% of all others.", "The gradients are those of the magnetic state, whose order, uneven filling of the orbitals or slight distortion can give a site a gradient or an asymmetry that the structure's symmetry forbids. Where it makes a site's atoms differ, the largest is given. An NQR line leaves out the hyperfine field of that order, which would split it.", "The remaining notes are on the crystal's structure and ground state.", "r²SCAN can give a metal moments that are too large, or that the real one lacks, and can choose the wrong order."], "caution": "Some of these results are doubtful; see the notes after them.", "structure": {"cell": {"a": 3.855, "c": 3.641}, "sites": [["Fe", "1a", 0, 0, 0], ["Ni", "1c", 0.5, 0.5, 0], ["Pt", "2e", 0, 0.5, 0.5]], "relaxed_in": "r²SCAN", "starting_structure": "a calculated one from the Materials Project"}, "values": {"sites": {"Fe": {"Vzz_1e21_V_per_m2": -2.46, "asymmetry": 0.0}, "Ni": {"Vzz_1e21_V_per_m2": 1.02, "asymmetry": 0.0, "Vzz_axis": "along c", "isotope": "61Ni", "quadrupole_coupling_size_MHz": 4.0, "highest_NQR_line_MHz": 2.0}, "Pt": {"Vzz_1e21_V_per_m2": null}}}, "ground_state": {"method": "r²SCAN", "program": "our DFT code", "energy_above_hull_meV_per_atom": 0, "magnetic_order": "ferromagnetic"}, "notes_on_the_results": {"notes": ["In 10²¹ V/m², Vzz comes out as +8.86 (asymmetry 0.06) at Pt. That isn't given as a value, since it's what is left of large parts that cancel, on which our codes have disagreed.", "By Löwdin's projections, Ni's d orbitals hold 8.75 electrons, and dxy + dx²−y² − (dxz + dyz)/2 − dz² is +0.09, with z along the axis of Vzz. These counts move charge from anions to cations, so they compare only between sites with like neighbours, and to about 0.03 electron. A positive imbalance makes Vzz more positive, but uneven p orbitals, which aren't counted, often outweigh it.", "At Fe, a coarser mesh of k-points may change the gradient by up to a quarter, or by 0.04 × 10²¹ V/m² where it is small."]}, "run_times": {"this_property": ["Our DFT code, r²SCAN single point with electric field gradients, 2 runs (4 atoms, spin-polarised): 33 s (7,128 k-points) and 57 s (18,522 k-points) on 16 vCPUs (AMD EPYC).", "Our DFT code, r²SCAN single point (4 atoms, 3,744 k-points, spin-polarised): 60 s on 4 vCPUs (AMD EPYC).", "Together these used 28 vCPU-minutes."]}}